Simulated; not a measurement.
{"formula": "AgVF5", "space_group": "C2/c", "property": "band gap and magnetic moments under pressure", "method": {"name": "r²SCAN+U (U = 1 eV on V), from cells of slightly less and more volume with the shape and atoms relaxed, at 0 K", "program": "dft", "known_error": "In our tests of r²SCAN on nine mostly stiff crystals without moments, the gap's dE/d ln V was on average 1.0 eV from the measured one and its dE/dP 7 meV per GPa, though a soft crystal's error per GPa can be many times that, and those tests say nothing of a magnet's slopes."}, "notes": ["The remaining notes are on the crystal's structure and ground state.", "In our tests on five chlorides and bromides, the gap in r²SCAN with a U was up to 1.5 eV too narrow. We have tested no fluoride, whose gap may be several eV too narrow.", "r²SCAN+U can choose the wrong magnetic order, or give one to a crystal that really has none.", "A U can give moments to a compound with one d electron that really has none, as it does the metal SrVO₃, and VO₂, whose ions really pair."], "caution": "Some of these results are doubtful; see the notes after them.", "structure": {"cell": {"a": 8.879, "b": 6.523, "c": 7.658, "beta": 112.26}, "sites": [["Ag", "4e", 0, 0.5201, 0.25], ["V", "4a", 0, 0, 0], ["F", "4e", 0, 0.9609, 0.25], ["F", "8f", 0.0529, 0.2764, 0.5018], ["F", "8f", 0.2089, 0.0678, 0.0999]], "relaxed_in": "r²SCAN+U (U = 1 eV on V)", "starting_structure": "a calculated one from the Open Quantum Materials Database"}, "values": {"gap_slope_with_pressure_meV_per_GPa": 78.3, "gap_slope_with_log_volume_eV": -1.16, "least_direct_gap_slope_with_log_volume_eV": -1.31, "log_moment_slope_with_log_volume": -0.13, "hydrostatic_bulk_modulus_GPa": 14.8}, "ground_state": {"method": "r²SCAN+U", "program": "dft", "energy_above_hull_meV_per_atom": 0, "band_gap_eV": 0.96, "magnetic_order": "antiferromagnetic", "kind_of_order_is_decided_in_this_method": false}, "notes_on_the_results": {"notes": ["With 2% less and more volume (steps of 0.02 in ln V), and the shape and atoms relaxed, in the same magnetic order, the pressure changes by +0.33 and −0.26 GPa, which is a bulk modulus of 14.8 GPa. Each 1% of volume changes a by 0.53%, b by 0.48% and c by 0.04%, and the angles too.", "The r²SCAN+U gap changes by +21 meV when squeezed and by −25 meV when stretched, so dE/d ln V is −1.16 eV and dE/dP is 78.3 meV per GPa.", "The least direct gap changes by +24 meV when squeezed and by −28 meV when stretched, so its dE/d ln V is −1.31 eV and its dE/dP is 88.3 meV per GPa.", "The integral of the spin density's size, which is 0.17 μB per atom, changes by +0.24% when squeezed and by −0.29% when stretched, so d ln m/d ln V is −0.13.", "Its elastic constants didn't settle whether the structure is mechanically stable, and these results are for it with its symmetry kept.", "The remaining notes are on the crystal's structure and ground state.", "The magnetic order is undecided, since the lowest states are too close to rank with confidence.", "The gap depends on the order: in r²SCAN+U and on the same k-points, another state, with a net moment of 1.0 μB per formula unit, has a gap that is 0.19 eV narrower."]}, "run_times": {"this_property": ["r²SCAN+U relaxation in a fixed cell, 9 runs (14 atoms, 196 k-points, spin-polarised): from 54 s (4 steps) to 2.3 min (5 steps) on 16 vCPUs (AMD EPYC), summing to 14 min.", "r²SCAN+U single point with band energies, 3 runs (14 atoms, 196 k-points, bands at 91 k-points, spin-polarised): 28 to 50 s each on 16 vCPUs (AMD EPYC), summing to 1.9 min.", "Together these used 4.2 vCPU-hours."]}}